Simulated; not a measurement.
{"material": "NiAs", "structure_type": "space group P6_3/mmc", "space_group": "P6_3/mmc (194)", "method": "Plane-wave PAW DFT, on a perfect, fully ordered crystal. r²SCAN, PBEsol and RPBE each relaxed it at 0 K within its space group, and searched its primitive cell for a lower electronic or magnetic state. Each keeps its own lattice. The main method is r²SCAN, whose lattice and moments any further method takes, with no such search. Spin–orbit coupling is left out unless it's named. The linearised Boltzmann equation was solved with harmonic phonons and their couplings from density-functional perturbation theory. It leaves out thermal expansion, anharmonicity, defects, and scattering by other electrons or by spins. A mean resistivity is that of the mean conductivity. A mean free path is the Fermi surface's ρλ over the resistivity, unless it's weighted by the current.", "lab_check": "This method missed its lab check. At room temperature the main method differed from the measured phonon-limited resistivities of 10 compounds by a factor of 1.6 on average (7 too low). Studies of one compound can differ by 70%. It differed from 16 less certain values, most of which include defects' resistance, by a factor of 1.9 on average (15 too low).", "conventional_cell_by_method": {"r²SCAN": {"a_A": 3.6034, "c_A": 5.0113}, "PBEsol": {"a_A": 3.5995, "c_A": 4.9441}, "RPBE": {"a_A": 3.6776, "c_A": 5.0856}}, "primitive_cell_in_r²SCAN": {"vectors_A": [[3.6034, 0.0, 0.0], [-1.8017, 3.1206, 0.0], [0.0, 0.0, 5.0113]], "fractional_sites": [["Ni", 0.0, 0.0, 0.0], ["Ni", 0.0, 0.0, 0.5], ["As", 0.3333, 0.6667, 0.25], ["As", 0.6667, 0.3333, 0.75]]}, "doubts": ["Some of these results are doubtful; see the notes after them."], "by_method": {"r²SCAN": {"resistivity_uohm_cm": {"295 K": {"along a": 14.6, "along c": 14.9, "mean": 14.7}, "373 K": {"along a": 18.8, "along c": 19.2, "mean": 18.9}, "673 K": {"along a": 34.3, "along c": 35.2, "mean": 34.6}}, "at_295_K": {"mean_free_path_nm": {"along a": 6.1, "along c": 5.24}, "current_weighted_mean_free_path_nm": {"along a": 6.37, "along c": 6.28}}, "on_the_0_K_Fermi_surface": {"electron_phonon_coupling": 0.486, "transport_coupling": {"along a": 0.595, "along c": 0.679}, "log_mean_phonon_meV": 12.9, "squared_plasma_energy_eV2": {"along a": 42.5, "along c": 47.2}}}}, "no_result_at_295_K": {"PBEsol": "Its harmonic phonons have imaginary modes, of up to 2.5i meV, beside which the resistivity has no converged value. With any such modes left out, the bulk's mean came to 18.1 µΩ cm at 295 K, which may be far off.", "RPBE": "Its harmonic phonons have imaginary modes, of up to 1.5i meV, beside which the resistivity has no converged value. With any such modes left out, the bulk's mean came to 22.4 µΩ cm at 295 K, which may be far off."}, "no_result_at_373_K": {"PBEsol": "Its harmonic phonons have imaginary modes, of up to 2.5i meV, beside which the resistivity has no converged value. With any such modes left out, the bulk's mean came to 23.1 µΩ cm at 373 K, which may be far off.", "RPBE": "Its harmonic phonons have imaginary modes, of up to 1.5i meV, beside which the resistivity has no converged value. With any such modes left out, the bulk's mean came to 28.2 µΩ cm at 373 K, which may be far off."}, "no_result_at_673_K": {"PBEsol": "Its harmonic phonons have imaginary modes, of up to 2.6i meV, beside which the resistivity has no converged value. With any such modes left out, the bulk's mean came to 41.5 µΩ cm at 673 K, which may be far off.", "RPBE": "Its harmonic phonons have imaginary modes, of up to 1.6i meV, beside which the resistivity has no converged value. With any such modes left out, the bulk's mean came to 49.8 µΩ cm at 673 K, which may be far off."}, "mean_resistivity_at_295_K": {"over_copper's_in_the_same_functional": {"r²SCAN": 8.85}}, "convergence_in_r²SCAN_at_295_K": {"meshes": {"electrons": [20, 20, 12], "phonons": [5, 5, 3], "scattering": [20, 20, 12]}, "compared_with": "only a scattering mesh of half the divisions", "largest_change_of_the_resistivity_along_an_axis_percent": -0.4}, "notes_on_the_results": {"doubts": ["Its lattice has imaginary harmonic phonons at 295 K in PBEsol and RPBE, of up to 2.5i meV. Whether the real crystal keeps this structure wasn't calculated."]}, "run_times": ["r²SCAN relaxation of the crystal, with a search for lower electronic states, in the DFT code (4 atoms): 47 s on 32 vCPUs (Intel Xeon).", "PBEsol relaxation of the crystal, with a search for lower electronic states, in the DFT code (4 atoms): 24 s on 32 vCPUs (AMD EPYC).", "RPBE relaxation of the crystal, with a search for lower electronic states, in the DFT code (4 atoms): 30 s on 32 vCPUs (Intel Xeon).", "r²SCAN phonons and phonon-limited resistivity, in the DFT code, 2 runs (4 atoms): 843 to 1,182 s each on 32 vCPUs (AMD EPYC 9755, Intel Xeon).", "PBEsol phonons and phonon-limited resistivity, in the DFT code, 2 runs (4 atoms): 257 to 555 s each on 32 vCPUs (AMD EPYC).", "RPBE phonons and phonon-limited resistivity, in the DFT code, 2 runs (4 atoms): 258 to 466 s each on 32 vCPUs (AMD EPYC, AMD EPYC 9755)."]}